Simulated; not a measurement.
{"formula": "Y3BiO6", "space_group": "Cmc2_1", "property": "Pockels effect", "method": {"name": "r²SCAN perturbation theory for χ⁽²⁾, the Raman tensors, the Born charges and the vibrations at Γ, in a clamped cell at 0 K and at low optical frequency", "program": "The DFT code, with our own scripts for combining those by Veithen, Gonze and Ghosez's formula", "known_error": "In our tests of χ⁽²⁾, from which the electrons' part follows, on 17 crystals with gaps over 1.5 eV in r²SCAN, a main entry was typically 15% from the one measured with infrared light and at worst 3 times it, in NaNO₂, and small entries were far rougher."}, "notes": ["The electrons' response keeps r²SCAN's own gap, which is about 2.1 eV on its k-mesh, though a mesh can miss the band edges. The electrons' part of r doesn't rest on the vibrations, and is given for its own best directions.", "Where a cation has a lone pair, as Pb, Bi and Sn can, r²SCAN can greatly overstate the polar distortion, as it did in PbTiO₃ and Sn₂P₂S₆.", "The tests that give the known error had no compound of Bi.", "The values leave out spin–orbit coupling.", "The remaining notes are on the crystal's structure and ground state.", "With spin–orbit coupling a gap in r²SCAN is usually too narrow, so it needn't be nearer the real one than the gap without."], "caution": "Some of these results are doubtful; see the notes after them.", "structure": {"cell": {"a": 8.876, "b": 11.233, "c": 5.795}, "sites": [["Y", "4a", 0, 0.0999, 0], ["Y", "8b", 0.1956, 0.3942, 0.0501], ["Bi", "4a", 0, 0.3213, 0.5672], ["O", "4a", 0, 0.2788, 0.165], ["O", "4a", 0, 0.4783, 0.8132], ["O", "8b", 0.1629, 0.0196, 0.2705], ["O", "8b", 0.1678, 0.2321, 0.7713]], "relaxed_in": "r²SCAN", "starting_structure": "a calculated one from the Alexandria database"}, "values": {"largest_r_pm_per_V": null, "largest_n3r_pm_per_V": null, "largest_n3r_over_the_permittivity_along_the_field_pm_per_V": null, "largest_electrons_part_pm_per_V": 3.79, "refractive_indices_for_light_polarised": {"along a": 2.114, "along b": 2.184, "along c": 2.244}}, "ground_state": {"method": "r²SCAN", "program": "dft", "energy_above_hull_meV_per_atom": 96, "magnetic_order": "none"}, "notes_on_the_results": {"notes": ["No r is given. A vibration at Γ is imaginary, at 67i cm⁻¹, so in r²SCAN the crystal would distort, unless zero-point motion or heat holds it. The ions' response is given only at a minimum. That vibration's kinetic energy is 75% Bi and 18% O. Moving the atoms along the vibration at 67i cm⁻¹ would lower the space group to P2_1.", "The remaining notes are on the crystal's structure and ground state.", "Without spin–orbit coupling, a wide gap in r²SCAN of an oxide of Bi is typically within about 10% of the measured edge of absorption."]}, "run_times": {"this_property": ["r²SCAN DFPT Raman tensors and χ⁽²⁾ with their ground state (20 atoms, 4×4×4 k-mesh, further k-points of its own for the field's response): 68 s on 16 vCPUs (AMD EPYC).", "r²SCAN DFPT Γ-point phonons, permittivity and Born charges with their ground state (20 atoms, 54 k-points, further k-points of its own for the field's response): 65 s on 16 vCPUs (AMD EPYC).", "Together these used 35 vCPU-minutes."]}}